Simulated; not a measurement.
{"series": "The ions of HfCp(NMe2)ₙ, in the gas", "what_changes": "the number of NMe2 ligands, n", "about": "These values are gathered from the members' own records, and the series may have further members that aren't given here. A pair of members is compared in the methods that have both. The methods disagree on it if two put it in opposite orders, each by more than any stated margin, and it's otherwise too close to tell if one is within that margin. Signs are counted likewise. A percentage is null where the mean size is within the margin. Agreement between methods doesn't show that they're right.", "quantities": [{"quantity": "the vertical ionisation energy, in eV", "methods_and_checks": ["Single points in PySCF, in a triple-zeta basis with diffuse functions (quadruple zeta for CCSD(T)), on ωB97X-D3(BJ) structures, with a shared spin–orbit shift and, unless the value is vertical, zero-point energy. A member may never have been made. The check that follows covers only the members that are marked as within it. On 24 measured vertical ionisation energies of transition metals' compounds (d⁰ and d¹⁰ halides and oxides, metallocenes and two carbonyls), ωB97M-V is off by a mean of 0.22 eV (2.3%), which passes the limit of 5% that was set beforehand, as do its trends."], "members": [{"member": "HfCp", "note": "In ωB97M-V, HfCp⁺ at the neutral's structure is a mixture of spins (⟨S²⟩ is 0.57, against 0.00 for a pure singlet), and no energy is corrected for that. In the reference determinant of CCSD(T), HfCp is a mixture of spins (⟨S²⟩ is 0.97, against 0.75 for a pure doublet), which makes CCSD(T) and B2GP-PLYP-D3(BJ) less sure.", "ωB97M-V": 6.02, "PBE0-D3(BJ)": 5.97, "r²SCAN-D4": 5.97, "B2GP-PLYP-D3(BJ)": 5.98, "CCSD(T)": 6.2}, {"member": "HfCp(NMe2)", "note": "In ωB97M-V, HfCp(NMe2) is a mixture of spins (⟨S²⟩ is 0.33, against 0.00 for a pure singlet), and no energy is corrected for that.", "ωB97M-V": 6.13, "PBE0-D3(BJ)": 6.03, "r²SCAN-D4": 6.13, "B2GP-PLYP-D3(BJ)": 5.96, "CCSD(T)": 6.08}, {"member": "HfCp(NMe2)2", "ωB97M-V": 5.42, "PBE0-D3(BJ)": 5.45, "r²SCAN-D4": 5.53, "B2GP-PLYP-D3(BJ)": 5.36}, {"member": "HfCp(NMe2)3", "ωB97M-V": 7.19, "PBE0-D3(BJ)": 6.8, "r²SCAN-D4": 6.56, "B2GP-PLYP-D3(BJ)": 7.14}], "agreement": {"margin": 0.05, "all methods": {"on_each_member's_sign": {"agree": 4, "disagree": 0}, "on_each_pair's_order": {"agree": 5, "disagree": 1}}, "PBE0-D3(BJ) against ωB97M-V": {"on_each_member's_sign": {"agree": 4, "disagree": 0}, "on_each_pair's_order": {"agree": 6, "disagree": 0}, "mean_difference": -0.127, "mean_absolute_difference_as_percent_of_the_mean_size": 2.3, "mean_absolute_difference_in_changes_between_members_as_percent_of_their_mean_size": 24.2}, "r²SCAN-D4 against ωB97M-V": {"on_each_member's_sign": {"agree": 4, "disagree": 0}, "on_each_pair's_order": {"agree": 6, "disagree": 0}, "mean_difference": -0.143, "mean_absolute_difference_as_percent_of_the_mean_size": 3.2, "mean_absolute_difference_in_changes_between_members_as_percent_of_their_mean_size": 41.9}, "B2GP-PLYP-D3(BJ) against ωB97M-V": {"on_each_member's_sign": {"agree": 4, "disagree": 0}, "on_each_pair's_order": {"agree": 5, "disagree": 0, "too_close_to_tell": 1}, "mean_difference": -0.08, "mean_absolute_difference_as_percent_of_the_mean_size": 1.3, "mean_absolute_difference_in_changes_between_members_as_percent_of_their_mean_size": 7.4}, "CCSD(T) against ωB97M-V": {"on_each_member's_sign": {"agree": 2, "disagree": 0}, "on_each_pair's_order": {"agree": 0, "disagree": 1}, "mean_difference": 0.065, "mean_absolute_difference_as_percent_of_the_mean_size": 1.9, "mean_absolute_difference_in_changes_between_members_as_percent_of_their_mean_size": 209.1}}}, {"quantity": "the adiabatic ionisation energy, in eV", "methods_and_checks": ["Single points in PySCF, in a triple-zeta basis with diffuse functions (quadruple zeta for CCSD(T)), on ωB97X-D3(BJ) structures, with a shared spin–orbit shift and, unless the value is vertical, zero-point energy. A member may never have been made. Each ion has the lowest form that any start reached. Other isomers weren't searched for, and may lie lower. The check that follows covers only the members that are marked as within it. On 23 measured adiabatic ionisation energies of transition metals' compounds (small oxides, carbonyls, Cp compounds and three monofluorides), ωB97M-V is off by a mean of 0.22 eV (2.9%), which passes the limit of 5% that was set beforehand, as do its trends."], "members": [{"member": "HfCp", "note": "The methods disagree on the spin of HfCp⁺: the triplet is lower in PBE0-D3(BJ) and r²SCAN-D4, by up to 0.08 eV. The relaxed HfCp⁺ is taken as the singlet in every method. In the reference determinant of CCSD(T), HfCp is a mixture of spins (⟨S²⟩ is 0.97, against 0.75 for a pure doublet), which makes CCSD(T) and B2GP-PLYP-D3(BJ) less sure. Its own record has more doubts.", "ωB97M-V": 5.97, "PBE0-D3(BJ)": 5.9, "r²SCAN-D4": 5.9, "B2GP-PLYP-D3(BJ)": 5.93, "CCSD(T)": 6.16}, {"member": "HfCp(NMe2)", "note": "HfCp(NMe2)⁺ has 1 new Hf–C contact at a bonding distance (2.59 Å) and 1 new Hf–H contact at a bonding distance (2.31 Å). So this value isn't comparable with an intact ion's. In ωB97M-V, HfCp(NMe2) is a mixture of spins (⟨S²⟩ is 0.33, against 0.00 for a pure singlet), and no energy is corrected for that.", "ωB97M-V": 5.54, "PBE0-D3(BJ)": 5.34, "r²SCAN-D4": 5.33, "B2GP-PLYP-D3(BJ)": 5.36, "CCSD(T)": 5.51}, {"member": "HfCp(NMe2)2", "ωB97M-V": 5.22, "PBE0-D3(BJ)": 5.22, "r²SCAN-D4": 5.27, "B2GP-PLYP-D3(BJ)": 5.16}, {"member": "HfCp(NMe2)3", "ωB97M-V": 6.76, "PBE0-D3(BJ)": 6.56, "r²SCAN-D4": 6.43, "B2GP-PLYP-D3(BJ)": 6.72}], "agreement": {"margin": 0.05, "all methods": {"on_each_member's_sign": {"agree": 4, "disagree": 0}, "on_each_pair's_order": {"agree": 6, "disagree": 0}}, "PBE0-D3(BJ) against ωB97M-V": {"on_each_member's_sign": {"agree": 4, "disagree": 0}, "on_each_pair's_order": {"agree": 6, "disagree": 0}, "mean_difference": -0.117, "mean_absolute_difference_as_percent_of_the_mean_size": 2.0, "mean_absolute_difference_in_changes_between_members_as_percent_of_their_mean_size": 14.5}, "r²SCAN-D4 against ωB97M-V": {"on_each_member's_sign": {"agree": 4, "disagree": 0}, "on_each_pair's_order": {"agree": 6, "disagree": 0}, "mean_difference": -0.14, "mean_absolute_difference_as_percent_of_the_mean_size": 2.8, "mean_absolute_difference_in_changes_between_members_as_percent_of_their_mean_size": 25.3}, "B2GP-PLYP-D3(BJ) against ωB97M-V": {"on_each_member's_sign": {"agree": 4, "disagree": 0}, "on_each_pair's_order": {"agree": 6, "disagree": 0}, "mean_difference": -0.08, "mean_absolute_difference_as_percent_of_the_mean_size": 1.4, "mean_absolute_difference_in_changes_between_members_as_percent_of_their_mean_size": 8.7}, "CCSD(T) against ωB97M-V": {"on_each_member's_sign": {"agree": 2, "disagree": 0}, "on_each_pair's_order": {"agree": 1, "disagree": 0}, "mean_difference": 0.08, "mean_absolute_difference_as_percent_of_the_mean_size": 1.9, "mean_absolute_difference_in_changes_between_members_as_percent_of_their_mean_size": 51.2}}}, {"quantity": "the adiabatic electron affinity, in eV", "methods_and_checks": ["Single points in PySCF, in a triple-zeta basis with diffuse functions (quadruple zeta for CCSD(T)), on ωB97X-D3(BJ) structures, with a shared spin–orbit shift and, unless the value is vertical, zero-point energy. A member may never have been made. Each ion has the lowest form that any start reached. Other isomers weren't searched for, and may lie lower. The check that follows covers only the members that are marked as within it. On 36 measured adiabatic electron affinities of transition metals' compounds (mostly oxides and carbonyls, with only two halides), ωB97M-V is off by a mean of 0.20 eV (9.8%), which passes the limit of 12% that was set beforehand, as do its trends."], "members": [{"member": "HfCp", "note": "HfCp⁻ holds its electron so weakly that more diffuse functions might bind it markedly more. In the reference determinant of CCSD(T), HfCp is a mixture of spins (⟨S²⟩ is 0.97, against 0.75 for a pure doublet), which makes CCSD(T) and B2GP-PLYP-D3(BJ) less sure. Its own record has more doubts.", "ωB97M-V": 0.23, "PBE0-D3(BJ)": 0.49, "r²SCAN-D4": 0.54, "B2GP-PLYP-D3(BJ)": 0.29, "CCSD(T)": 0.39}, {"member": "HfCp(NMe2)", "note": "In ωB97M-V, HfCp(NMe2) is a mixture of spins (⟨S²⟩ is 0.33, against 0.00 for a pure singlet), and no energy is corrected for that. In the reference determinant of B2GP-PLYP-D3(BJ), HfCp(NMe2)⁻ is a mixture of spins (⟨S²⟩ is 0.97, against 0.75 for a pure doublet), which makes B2GP-PLYP-D3(BJ) less sure.", "ωB97M-V": 0.27, "PBE0-D3(BJ)": 0.33, "r²SCAN-D4": 0.39, "B2GP-PLYP-D3(BJ)": 0.33}, {"member": "HfCp(NMe2)2", "note": "In ωB97M-V the anion lies above the neutral and a free electron, so it's at best metastable. HfCp(NMe2)2⁻ holds its electron so weakly that more diffuse functions might bind it markedly more.", "ωB97M-V": -0.02, "PBE0-D3(BJ)": 0.01, "r²SCAN-D4": 0.03, "B2GP-PLYP-D3(BJ)": 0.12}, {"member": "HfCp(NMe2)3", "note": "The lowest form found of HfCp(NMe2)3⁻ doesn't hold its electron in ωB97M-V."}], "agreement": {"margin": 0.05, "all methods": {"on_each_member's_sign": {"agree": 2, "disagree": 0, "too_close_to_tell": 1}, "on_each_pair's_order": {"agree": 2, "disagree": 0, "too_close_to_tell": 1}}, "PBE0-D3(BJ) against ωB97M-V": {"on_each_member's_sign": {"agree": 2, "disagree": 0, "too_close_to_tell": 1}, "on_each_pair's_order": {"agree": 2, "disagree": 0, "too_close_to_tell": 1}, "mean_difference": 0.117, "mean_absolute_difference_as_percent_of_the_mean_size": 67.3, "mean_absolute_difference_in_changes_between_members_as_percent_of_their_mean_size": 79.3}, "r²SCAN-D4 against ωB97M-V": {"on_each_member's_sign": {"agree": 2, "disagree": 0, "too_close_to_tell": 1}, "on_each_pair's_order": {"agree": 2, "disagree": 0, "too_close_to_tell": 1}, "mean_difference": 0.16, "mean_absolute_difference_as_percent_of_the_mean_size": 92.3, "mean_absolute_difference_in_changes_between_members_as_percent_of_their_mean_size": 89.7}, "B2GP-PLYP-D3(BJ) against ωB97M-V": {"on_each_member's_sign": {"agree": 2, "disagree": 0, "too_close_to_tell": 1}, "on_each_pair's_order": {"agree": 2, "disagree": 0, "too_close_to_tell": 1}, "mean_difference": 0.0867, "mean_absolute_difference_as_percent_of_the_mean_size": 50.0, "mean_absolute_difference_in_changes_between_members_as_percent_of_their_mean_size": 27.6}}}, {"quantity": "the peak of the total cross section for ionisation by electrons, in Å²", "methods_and_checks": ["The binary-encounter-Bethe (BEB) model, on PySCF's Hartree–Fock orbitals with its threshold moved to DFT's ionisation energy, or on G₀W₀'s levels from ωB97X-D3(BJ). Both have core potentials beyond Ne. On 1 measured peak cross section of a transition metal's compound, BEB on Hartree–Fock's levels is off by 0.30 Å² (2.0%), but that is too few to judge."], "members": [{"member": "HfCp", "note": "In the reference determinant of CCSD(T), HfCp is a mixture of spins (⟨S²⟩ is 0.97, against 0.75 for a pure doublet), which makes CCSD(T) and B2GP-PLYP-D3(BJ) less sure.", "BEB on Hartree–Fock's levels": 17.2, "BEB on G₀W₀'s levels": 18.9}, {"member": "HfCp(NMe2)", "note": "In ωB97M-V, HfCp(NMe2) is a mixture of spins (⟨S²⟩ is 0.33, against 0.00 for a pure singlet), and no energy is corrected for that.", "BEB on Hartree–Fock's levels": 24.5, "BEB on G₀W₀'s levels": 27.6}, {"member": "HfCp(NMe2)2", "BEB on Hartree–Fock's levels": 31.3, "BEB on G₀W₀'s levels": 36.0}, {"member": "HfCp(NMe2)3", "BEB on Hartree–Fock's levels": 38.2, "BEB on G₀W₀'s levels": 44.2}], "agreement": {"BEB on G₀W₀'s levels against BEB on Hartree–Fock's levels": {"on_each_member's_sign": {"agree": 4, "disagree": 0}, "on_each_pair's_order": {"agree": 6, "disagree": 0}, "mean_difference": 3.88, "mean_absolute_difference_as_percent_of_the_mean_size": 13.9, "mean_absolute_difference_in_changes_between_members_as_percent_of_their_mean_size": 20.8}}}, {"quantity": "the mean static electronic polarisability, in Å³", "methods_and_checks": ["ωB97M-V without its VV10 term, in PySCF, with all electrons in x2c-TZVPPall and diffuse functions. The polarisability is the electronic part alone, from the dipole in small static fields. The check that follows covers only the members that are marked as within it. On 16 measured polarisabilities (of hydrides, halides, three metallocenes and OsO4), ωB97M-V is off by a mean of 0.31 Å³ (3.6%), which passes the limit of 6% that was set beforehand, as do its trends."], "members": [{"member": "HfCp", "note": "In the reference determinant of CCSD(T), HfCp is a mixture of spins (⟨S²⟩ is 0.97, against 0.75 for a pure doublet), which makes CCSD(T) and B2GP-PLYP-D3(BJ) less sure.", "ωB97M-V": 20.7}, {"member": "HfCp(NMe2)", "note": "In ωB97M-V, HfCp(NMe2) is a mixture of spins (⟨S²⟩ is 0.33, against 0.00 for a pure singlet), and no energy is corrected for that.", "ωB97M-V": 22.1}, {"member": "HfCp(NMe2)2", "ωB97M-V": 25.2}, {"member": "HfCp(NMe2)3", "ωB97M-V": 29.2}]}]}